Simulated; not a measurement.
{"formula": "SrCuSbTe3", "space_group": "P2_1/m", "property": "Bader charges", "method": {"name": "r²SCAN+rVV10, with Bader's analysis of the density", "program": "our DFT code", "known_error": "In our tests on over 100 crystals, our DFT code's and VASP's mean charges of an element differed by 0.01 e in the median, and by about 0.3 e at most, in perchlorates, where our DFT code's match a calculation with all the electrons."}, "notes": ["Sites are numbered by element in the order of the structure's list, and are given only where an element's atoms differ by 0.05 e or more.", "A Bader charge is not an oxidation state: in a salt it's usually smaller, and in an alloy it also counts how the atoms share the space.", "Our own script averages the atoms' charges, and gives any maximum of the density on a bond between two like atoms of a non-metal or metalloid to those atoms.", "The values leave out spin–orbit coupling.", "The remaining notes are on the crystal's structure and ground state.", "r²SCAN+rVV10 puts Cu's and Ag's filled d levels too high, so such a compound's gap is typically 0.6 to 1.1 eV too narrow, and can close.", "With spin–orbit coupling a gap in r²SCAN+rVV10 is usually too narrow, so it needn't be nearer the real one than the gap without."], "structure": {"cell": {"a": 9.194, "b": 4.318, "c": 9.451, "beta": 102.59}, "sites": [["Sr", "2e", 0.1722, 0.25, 0.2491], ["Cu", "2e", 0.0653, 0.25, 0.5685], ["Sb", "2e", 0.663, 0.25, 0.1492], ["Te", "2e", 0.1105, 0.25, 0.8706], ["Te", "2e", 0.5654, 0.25, 0.8215], ["Te", "2e", 0.7765, 0.25, 0.4783]], "relaxed_in": "r²SCAN+rVV10", "starting_structure": "a calculated one from the Alexandria database"}, "values": {"mean_charges_e": {"Sr": 1.46, "Cu": 0.13, "Sb": 0.74, "Te": -0.78}, "charges_of_unlike_sites_e": {"Te1": -0.86, "Te2": -0.74, "Te3": -0.74}, "mean_basin_volumes_Å3": {"Sr": 20.5, "Cu": 15.4, "Sb": 24.1, "Te": 40.9}}, "ground_state": {"method": "r²SCAN+rVV10", "program": "our DFT code", "energy_above_hull_meV_per_atom": 60, "magnetic_order": "none"}, "run_times": {"this_property": ["Our DFT code, r²SCAN+rVV10 single point with Bader charges (12 atoms, 100 k-points): 22 s on 16 vCPUs (AMD EPYC)."]}}